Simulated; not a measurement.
{"formula": "Y3Al5O12", "space_group": "Ia-3d", "property": "the elastic constants, and the bulk, shear and Young's moduli", "method": {"name": "small strains, starting from the crystal as relaxed in r²SCAN", "program": "our DFT code", "run_in": "r²SCAN", "as_run": ["Our DFT code strained the relaxed crystal, in r²SCAN."], "in_general": "The cell is strained slightly along each independent direction, its atoms are relaxed, and the elastic constants are read from the stresses, in the ground state's own method and magnetic order. The moduli are Hill's means for a dense polycrystal at 0 K. They say how a perfect crystal gives at first, and nothing of when it yields or breaks. Our DFT code, VASP or ABINIT gives the forces and stresses, and our own scripts fit the constants to them. Outside our DFT code they also relax the atoms, and they correct VASP's stress for its cutoff."}, "notes": ["Our DFT code strained the relaxed crystal, in r²SCAN."], "structure": {"cell": {"a": 12.01}, "sites": [["Y", "24c", 0.125, 0, 0.25], ["Al", "16a", 0, 0, 0], ["Al", "24d", 0.375, 0, 0.25], ["O", "96h", 0.0307, 0.0504, 0.6489]], "relaxed_in": "r²SCAN", "starting_structure": "a measured one from the Crystallography Open Database"}, "values": {"bulk_modulus_in_GPa": 187, "shear_modulus_in_GPa": 113, "Young's_modulus_in_GPa": 283}, "notes_on_the_results": {"notes": ["Elastic constants in GPa (atoms relaxed under strains of about 1%): C₁₁ = 336, C₁₂ = 113, C₄₄ = 114.", "A polycrystal, by Hill's mean: bulk modulus 187 GPa, shear modulus 113 GPa, Young's modulus 283 GPa, Poisson's ratio 0.25."]}, "run_times": {"this_calculation": ["Our DFT code, r²SCAN relaxation in a fixed cell for the elastic constants, 2 runs (80 atoms, 3×3×3 k-mesh, 5 steps): 29 to 44 s each on 16 vCPUs (AMD EPYC)."]}}